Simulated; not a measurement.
{"formula": "Co4AmO8", "space_group": "C2/m", "property": "Bader charges", "method": {"name": "r²SCAN+U (U = 2.3 eV on Co), with Bader's analysis of the density", "program": "our DFT code", "known_error": "In our tests on over 100 crystals, our DFT code's and VASP's mean charges of an element differed by 0.01 e in the median, and by about 0.3 e at most, in perchlorates, where our DFT code's match a calculation with all the electrons."}, "notes": ["Sites are numbered by element in the order of the structure's list, and are given only where an element's atoms differ by 0.05 e or more.", "A Bader charge is not an oxidation state: in a salt it's usually smaller, and in an alloy it also counts how the atoms share the space.", "Our own script averages the atoms' charges, and gives any maximum of the density on a bond between two like atoms of a non-metal or metalloid to those atoms.", "Electrons between the atoms, as in an electride, count as an atom's unless the density has a maximum there.", "The values leave out spin–orbit coupling.", "The remaining notes are on the crystal's structure and ground state.", "Nearly all the compounds of Am from which the hull is built are copies of like elements' compounds, so a missing competing phase is likelier than usual.", "A partly filled 5f shell has several states in r²SCAN, and a calculation can end in one that is up to 0.1 eV per atom above the lowest, with another gap and another ranking of the magnetic orders. In our tests against measurement, r²SCAN bound trivalent americium too weakly, by about 0.8 eV for each Am atom, and tetravalent by 0.4. So it can make americium divalent where it really isn't.", "The ground state's moments on americium are the spins alone, without the orbital moments that spin–orbit coupling brings. In trivalent americium, the usual kind, the orbital moment cancels the spin, so americium may really have no moment.", "r²SCAN puts the filled 5f levels of americium too high and the empty ones too low, which can close a gap, and then makes its magnetic order unreliable.", "r²SCAN+U can choose the wrong magnetic order, or give one to a crystal that really has none."], "caution": "The crystal's structure or ground state is in some doubt; see the notes after the results.", "values": {"mean_charges_e": {"Co": 1.49, "Am": 2.39, "O": -1.05}, "charges_of_unlike_sites_e": {"Co1": 1.46, "Co2": 1.59, "Co3": 1.46, "O1": -1.0, "O2": -1.07, "O3": -1.05}, "mean_basin_volumes_Å3": {"Co": 7.1, "Am": 17.5, "O": 12.3}}, "structure": {"cell": {"a": 9.733, "b": 5.626, "c": 6.119, "beta": 120.51}, "sites": [["Co", "2a", 0, 0, 0], ["Co", "2b", 0, 0.5, 0], ["Co", "4e", 0.25, 0.25, 0], ["Am", "2c", 0, 0, 0.5], ["O", "4i", 0.2253, 0, 0.1839], ["O", "4i", 0.2711, 0, 0.8082], ["O", "8j", 0.0233, 0.2459, 0.8085]], "relaxed_in": "r²SCAN+U (U = 2.3 eV on Co)", "starting_structure": "a guess, made by putting other elements into another crystal's structure, with its cell estimated from like compounds, by learned potentials and a fit to DFT's volumes"}, "ground_state": {"method": "r²SCAN+U", "program": "our DFT code", "energy_above_hull_meV_per_atom": 150, "magnetic_order": "ferromagnetic"}, "notes_on_the_results": {"notes": ["The remaining notes are on the crystal's structure and ground state.", "The crystal's relaxation began in space group R-3m with 13 atoms in the primitive cell, and didn't keep that symmetry.", "The crystal comes out as a metal with its U, which suits insulators: a U favours moments, and an order of charges or orbitals that would open a gap can be missed.", "Spin–orbit coupling takes the ground state's density of states at the Fermi level from 0.33 to 0.26 per eV per atom."]}, "run_times": {"this_property": ["Our DFT code, r²SCAN+U single point with Bader charges (13 atoms, 600 k-points, spin-polarised): 2.1 min on 16 vCPUs (Intel Xeon)."]}}